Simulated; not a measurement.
{"material": "amorphous HfO₂", "defect": "La in place of Hf", "method": "These results are calculated by density functional theory, in the hybrid HSE06 unless a key names another functional. The film is modelled by 6 periodic cells, with no surface, which were chosen from 12 for a low energy and a wide gap. First the learned potential PET-MAD-S 1.6 quenched them from the melt at about 70 K/ps, with springs to keep hot anions from pairing. r²SCAN then aged each by keeping whichever of over 100 local disturbances lowered it, and r²SCAN+rVV10 relaxed it to zero stress. Plain r²SCAN then relaxed its atoms once more. Each site is a random Hf atom of a cell. The film only relaxes about the defect, and isn't melted or annealed with it, so an impurity that was there during growth may be bonded otherwise. Our plane-wave PAW DFT code relaxed each charge at fixed volume and spin, first in r²SCAN (500 eV) from distorted starts and from the neighbouring charges' structures, and then in HSE06 (450 eV) from the best of those, at Γ. Spin–orbit coupling and zero-point motion are left out. Charged cells have Kumagai and Oba's correction, and vertical levels that of Gake et al., both in our own code, with the film's dielectric constants from perturbation theory in r²SCAN, at Γ in one to three of its cells.", "known_error": "In our tests, mostly on vacancies, H and main-group guests in oxides and nitrides, a site's thermodynamic level in HSE06 moved by 0.05 eV in VASP at the same structures (root mean square), by 0.2 in a cell four times as large, and by 0.2 with 60% more starts, which moved a mean of six sites by 0.1. Most hardly moved, and a few by 1 eV or more. Those starts moved HSE06's vertical levels by 0.4 eV, and formation energies in both HSE06 and r²SCAN by 0.2, apart from two sites in Si₃N₄. Where we compared them, HSE06's gaps of such cells lay from about 1.5 eV under measured ones (SiO₂ and AlN) to about 1 over (Nb₂O₅), so whether a level near an edge is in a real film's gap isn't settled.", "check_against_measurements": "In HSE06, eleven vertical levels in amorphous oxides were 0.9 eV from measured absorption, photoemission and detrapping energies (root mean square), which misses our bar of 0.6, though an absorption also has the attraction that these leave out. The error in a change was 1.2 eV, against 2.1 for predicting none. HSE06's thermodynamic levels in two silicate glasses failed against redox potentials in melts: under 80% of pairs were in order, and changes were worse than predicting none. A melt compensates each charge and these cells don't, and the errors follow the defect's charge, by about 1 eV for each unit.", "definitions": "A level is the Fermi level at which two relaxed charges are equal in energy, whatever barrier lies between them. A vertical level keeps the atoms of its first charge, and has no attraction between electron and hole. Each method's edges are its own highest filled and lowest empty levels of the same cell with nothing added. They can be tail states, and they and the film's own traps can lie on the miscoordinated atoms that a fast quench leaves. U is the level at which a charge gains an electron less that at which it loses one. It is given only at sites where every carrier is on or beside the defect, and the spin on the La changes in both steps with no bond between anions made or broken, so its mean needn't be the difference of the mean levels. A carrier counts as spread if under about half of it lies in a sphere of 15 atoms' volume. So small a cell can't hold a shallow, hydrogen-like state. A state with no unpaired electron is spin-restricted. Each method has its own state of each charge, which is the lowest that it found, except that one with a spread carrier has to be 0.7 eV lower to count, and one with a carrier trapped elsewhere 0.5 eV. Charges that weren't tried can be lower, as the film itself can trap further carriers. A bond is any contact within 0.45 Å of the covalent radii's sum that no third atom bridges at over 80°. Formation energies have the Fermi level at the method's own valence edge, and exchange atoms with double hcp La and hcp Hf. They leave out what the glass itself gained, where undoing the defect shows a gain. If the La held all the change, its formal valence would be the charge plus 4. An atom's spin or share is that in its Voronoi cell.", "charges_tried": ["0", "−1"], "site": "3 of 6", "place_angstrom": [5.06, 5.29, 9.14], "bonds_of_the_Hf_that_was_there_in_r2scan": "O at 2.01, O at 2.09, O at 2.10, O at 2.17, O at 2.18, O at 2.26, O at 2.26 Å", "the_host_cells_atoms_by_number_of_bonds_in_r2scan": {"Hf": {"5": 1, "6": 13, "7": 21, "8": 1}, "O": {"2": 1, "3": 49, "4": 21, "5": 1}}, "structure_before_relaxing_made_from_the_r2scan_host": {"lattice_angstrom": [[10.938, -0.028, -0.03], [-0.025, 11.198, -0.152], [-0.032, -0.155, 10.97]], "positions_angstrom": {"Hf1": [6.68, 6.66, 3.52], "Hf2": [5.98, 1.16, 1.39], "Hf3": [10.53, 9.28, 6.73], "Hf4": [8.79, 0.35, 9.76], "Hf5": [5.12, 8.15, 1.07], "Hf6": [2.03, 9.23, 1.51], "Hf7": [10.78, 1.2, 7.3], "Hf8": [0.88, 11.02, 4.26], "Hf9": [2.1, 4.07, 8.31], "Hf10": [7.64, 8.37, 9.2], "Hf11": [6.44, 10.15, 6.79], "Hf12": [2.28, 2.23, 1.56], "Hf13": [10.41, 8.07, 0.11], "Hf14": [1.04, 5.84, 5.53], "Hf15": [5.57, 2.1, 8.78], "Hf16": [10.15, 6.3, 8.27], "Hf17": [4.31, 5.18, 5.21], "Hf18": [4.87, 4.41, 1.29], "Hf19": [6.79, 6.37, 6.71], "Hf20": [10.22, 4.42, 2.96], "Hf21": [9.7, 7.99, 3.35], "Hf22": [2.2, 5.89, 10.92], "Hf23": [1.15, -0.02, 10.28], "Hf24": [4.48, 10.11, 9.85], "Hf25": [7.17, 3.62, 3.73], "Hf26": [3.73, 8.35, 4.34], "Hf27": [1.99, 2.65, 5.27], "Hf28": [8.8, 1.16, 4.87], "Hf29": [8.14, 5.59, 0.51], "Hf30": [3.17, 10.43, 6.83], "Hf31": [6.45, 10.24, 3.34], "Hf32": [9.12, 10.87, 1.59], "Hf33": [5.0, 1.33, 5.14], "Hf34": [8.44, 3.49, 8.12], "Hf35": [10.64, 3.07, 10.77], "O36": [4.13, 3.11, 4.81], "O37": [10.12, 0.3, 3.44], "O38": [2.72, 10.81, 8.86], "O39": [5.93, 8.7, 10.24], "O40": [3.45, 8.84, 10.97], "O41": [2.77, 8.72, 6.07], "O42": [6.44, 3.84, 8.11], "O43": [6.55, 6.6, 8.76], "O44": [6.88, 2.2, 5.1], "O45": [9.47, 10.98, 6.2], "O46": [2.85, 4.48, 1.15], "O47": [9.28, 4.02, 1.08], "O48": [10.67, 6.25, 3.95], "O49": [9.57, 6.83, 1.56], "O50": [7.49, 10.39, 8.51], "O51": [5.23, 0.78, 10.31], "O52": [7.72, 0.53, 11.42], "O53": [2.3, 9.81, 3.5], "O54": [0.19, 7.32, 6.65], "O55": [2.79, 6.46, 4.64], "O56": [10.61, 10.83, 8.56], "O57": [3.47, 7.97, 2.3], "O58": [5.57, 10.28, 1.34], "O59": [8.95, 9.64, -0.3], "O60": [5.37, 0.91, 7.2], "O61": [8.14, 7.46, 4.57], "O62": [7.1, 8.33, 7.02], "O63": [10.7, 9.17, 4.68], "O64": [1.09, 4.36, 10.06], "O65": [9.1, 3.02, 3.86], "O66": [0.47, 6.8, 9.77], "O67": [8.19, 9.33, 2.62], "O68": [4.89, 10.07, 5.2], "O69": [5.29, 7.09, 5.11], "O70": [1.27, 7.32, 1.15], "O71": [0.41, 4.92, 7.39], "O72": [1.51, 1.97, 10.61], "O73": [8.54, 5.43, 7.22], "O74": [4.37, 6.29, 0.14], "O75": [7.69, 0.67, 2.88], "O76": [10.01, 2.09, 9.04], "O77": [4.01, 3.38, 8.98], "O78": [9.32, 4.5, 9.63], "O79": [0.77, 4.07, 4.46], "O80": [5.13, 5.16, 3.13], "O81": [9.46, 8.28, 8.15], "O82": [4.26, 2.41, 1.27], "O83": [7.54, 1.86, 9.11], "O84": [6.68, 6.8, 1.4], "O85": [0.9, 9.48, -0.3], "O86": [7.26, 10.9, 5.1], "O87": [6.61, 5.03, 5.09], "O88": [9.15, 2.34, 6.62], "O89": [2.61, 4.49, 6.27], "O90": [5.66, 8.41, 3.12], "O91": [1.95, 1.58, 3.46], "O92": [3.05, 0.81, 5.67], "O93": [2.23, 11.33, 0.97], "O94": [5.2, 0.71, 3.31], "O95": [0.23, 1.56, 5.35], "O96": [3.02, 5.78, 8.99], "O97": [1.09, 10.68, 6.47], "O98": [4.92, 5.58, 7.08], "O99": [10.31, 0.84, 0.31], "O100": [0.56, 3.38, 1.78], "O101": [10.72, 9.29, 1.93], "O102": [6.3, 4.62, -0.23], "O103": [8.11, 5.24, 2.87], "O104": [4.79, 9.66, 7.92], "O105": [6.48, 3.09, 1.97], "O106": [8.74, 6.89, 10.13], "O107": [1.59, 2.31, 7.4], "La108": [5.06, 5.29, 9.14]}}, "gap_in_hse06_ev": 5.76, "gap_in_r2scan_ev": 4.62, "levels": [{"charges": "0/−1", "above_valence_edge_in_hse06_ev": 1.14, "below_conduction_edge_in_hse06_ev": 4.62, "above_valence_edge_in_r2scan_ev": 0.49, "notes_on_hse06": ["Here a carrier lies mainly on the film's atoms beyond the defect's first neighbours at charge 0, in a trap that the film has anyway or that the defect made."]}], "states_in_hse06": [{"charge": "0", "unpaired_electrons": 1, "carriers": "some trapped elsewhere in the film", "lowest_of_the_charges_tried_at_fermi_levels": "below 1.14 eV", "formation_energy_in_r2scan_ev": 3.13, "bonds_of_the_added_La": "O at 2.26, O at 2.32, O at 2.38, O at 2.43, O at 2.44, O at 2.58, O at 2.58, O at 3.01 Å", "atoms_with_most_spin": [{"atom": "O69", "spin": 0.48, "from_the_added_atom_angstrom": 4.3, "bonds": "Hf at 2.20, Hf at 2.23, Hf at 2.24, Hf at 2.39 Å"}, {"atom": "O98", "spin": 0.46, "from_the_added_atom_angstrom": 2.4, "bonds": "Hf at 2.02, Hf at 2.14, La at 2.38 Å"}], "other_minima": [{"uncorrected_energy_over_this_in_hse06_ev": 0.12, "unpaired_electrons": 1}], "unpaired_electrons_tried_in_either_method": [1], "starts": {"HSE06": 3, "r²SCAN": 9}, "largest_force_ev_per_angstrom": 0.019, "relaxed_positions_of_atoms_that_moved_over_0.15_angstrom": {"Hf19": [7.17, 6.47, 6.45], "O39": [5.84, 8.42, 10.1], "O42": [6.42, 3.78, 7.9], "O43": [7.09, 6.59, 8.46], "O58": [5.71, 10.22, 1.26], "O62": [7.25, 8.46, 6.88], "O73": [8.74, 5.29, 6.97], "O74": [4.24, 6.32, 0.35], "O80": [5.04, 5.27, 3.06], "O96": [2.83, 5.84, 9.03], "O98": [5.11, 6.0, 6.77], "O102": [6.38, 4.65, -0.09], "O106": [8.73, 6.96, 10.27], "La108": [5.14, 5.66, 9.12]}}, {"charge": "−1", "unpaired_electrons": 0, "lowest_of_the_charges_tried_at_fermi_levels": "above 1.14 eV", "formation_energy_in_r2scan_ev": 3.61, "correction_included_in_hse06_ev": 0.12, "bonds_of_the_added_La": "O at 2.26, O at 2.26, O at 2.33, O at 2.43, O at 2.45, O at 2.59, O at 2.60, O at 2.99 Å", "unpaired_electrons_tried_in_either_method": [0], "starts": {"HSE06": 1, "r²SCAN": 7}, "largest_force_ev_per_angstrom": 0.026, "relaxed_positions_of_atoms_that_moved_over_0.15_angstrom": {"Hf19": [7.03, 6.43, 6.48], "O39": [5.81, 8.4, 10.07], "O42": [6.46, 3.75, 7.94], "O43": [7.09, 6.56, 8.5], "O58": [5.61, 10.27, 1.11], "O62": [7.11, 8.42, 6.9], "O69": [5.3, 7.14, 4.94], "O73": [8.69, 5.3, 6.98], "O74": [4.21, 6.3, 0.39], "O96": [2.81, 5.84, 9.04], "O98": [5.11, 5.75, 6.9], "O102": [6.38, 4.62, -0.06], "O106": [8.72, 6.96, 10.28], "La108": [5.13, 5.64, 9.16]}}]}